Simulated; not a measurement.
{"formula": "Sr2PtP3", "space_group": "Fmmm", "property": "band gap", "method": {"name": "HSE06, without phonons or spin–orbit coupling, but for the values that name the coupling", "program": "dft", "known_error": "In our tests HSE06 closed several narrow gaps, of up to 0.3 eV, and an optical one of 0.75 eV. A zero can also be false where the real crystal has a lower symmetry."}, "values": {"band_gap_eV": 0.0, "band_gap_with_spin_orbit_eV": 0.0}, "structure": {"cell": {"a": 8.785, "b": 8.943, "c": 13.67}, "sites": [["Sr", "8f", 0.25, 0.25, 0.25], ["Sr", "8g", 0.2356, 0, 0], ["Pt", "8i", 0, 0, 0.3261], ["P", "8i", 0, 0, 0.1581], ["P", "16m", 0, 0.2204, 0.42]], "relaxed_in": "r²SCAN", "starting_structure": "a calculated one from the Alexandria database"}, "ground_state": {"method": "r²SCAN", "program": "dft", "energy_above_hull_meV_per_atom": 114, "band_gap_eV": 0.0, "band_gap_with_spin_orbit_eV": 0.0, "magnetic_order": "none"}, "notes_on_the_results": {"notes": ["When HSE06 is made self-consistent with spin–orbit coupling, there is still no gap."]}, "run_times": {"this_property": ["HSE06 single point with band energies (12 atoms, 75 k-points, bands at 9 k-points): 18 s on 16 vCPUs (AMD EPYC).", "r²SCAN+SOC single point with band energies (12 atoms, 96 k-points, with a search for the band edges over many further k-points): 70 s on 16 vCPUs (Intel Xeon).", "HSE06+SOC single point with band energies (12 atoms, 75 k-points, bands at 4 k-points): 2.7 min on 32 vCPUs (Intel Xeon).", "Together these used 1.8 vCPU-hours."]}}